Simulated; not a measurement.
{"material": "Mg₂Au on c-BN(110)", "family": "contacts to nitride semiconductors", "design": {"semiconductor": "c-BN", "face": "(110)", "contact": "Mg2Au"}, "name": "Mg₂Au on c-BN(110)", "semiconductor": "c-BN", "semiconductor_face": "(110)", "contact": "Mg2Au", "contact_structure": "relaxed from COD 1510233", "contact_space_group": "Pnma", "spin": "none, so any magnetic order is left out", "terminating_element": null, "segregated_element": null, "method": "Periodic cells of alternating semiconductor and contact, each with two interfaces and its own orientation of the contact, which takes the strain. The learned potential PET-MAD chose each cell's endings and arrangement. Our DFT code then relaxed all but the semiconductor's middle in r²SCAN (PAW, 480 eV). A barrier joins r²SCAN's Fermi level to the bulk's HSE06 band edges through the electrostatic potential in that middle, with spin–orbit coupling in the valence edge. It and the interface energy are means of the cell's two interfaces. The interface energy is against the bulk semiconductor and the strained contact, whose strain energy is the learned potential's, at the chemical potentials given, which are in the middle of any range that is left free, and against the pure element for any added atoms. That with no reservoir has each cell at the potentials that favour it least, of those that the two crystals allow. A relaxation has settled once its forces are under 0.12 eV/Å and the next step promises under 0.03 eV, or once they are under 0.35 eV/Å and two steps have gained under 0.03 eV.", "check_against_measurements": {"summary": "This method failed its comparison with measurements on such contacts. Against published electron barriers of 13 contacts on GaN and AlN, it was 1.16 eV off (root mean square), though studies of n-type and p-type layers differ by more than that among themselves. Within one study, the difference between two contacts was 1.00 eV off, which is worse than the 0.42 eV of predicting none. AlGaN₂, BN, most compounds and interface energies are unchecked. That comparison came before the search was made to favour stoichiometric faces, and a rerun of most of its cases was still worse than predicting none. The calculated gaps of GaN and AlN are 3.15 and 5.61 eV, against a measured 3.43 (Liu et al., MRS Proceedings) and 6.02 (Physical Review B 82, 075208, 2010). So these values are this method's, and aren't known to be a real contact's.", "properties": {}}, "notes": ["with one cell, the barrier is that of the arrangement found, and another search could give a different one", "every interface is clean and at 0 K; the search lets the outer 3 to 4 Å of each crystal mix, which for a reactive metal can take up most or all of the contact, as that may be only 11 Å thick", "the search is short and can miss the lowest arrangement, and the barriers have no image lowering or band bending", "the k-mesh is shifted to leave out the zone's centre, so states at a band's very edge aren't sampled; a negative barrier means that the Fermi level lies in the band, and its size is rough", "VASP supplied the band edges' small steps from the k-mesh to the true extrema, and the spin–orbit shift", "in choosing the cells, any more or less N than a stoichiometric face has was priced at whichever end of the semiconductor's range of chemical potentials favours it least"], "electron_barrier_eV": 2.25, "hole_barrier_eV": 3.53, "hse06_band_gap_eV": 5.78, "interface_energy_J_per_m2": 3.31, "interface_energy_with_no_reservoir_J_per_m2": 3.31, "values_are": "means over the cells", "cells_without_a_result": 0, "barrier_standard_error_eV": 0.27, "barrier_standard_error_is": "from the 0.27 eV by which such a contact's cells usually scatter", "chemical_potentials_against_the_elements_eV": {"B": -1.32, "N": -1.32, "Mg": -0.39, "Au": -0.78}, "cells": [{"contact_face": "(001)", "contact_strains_percent": [3.0, -0.8], "area_angstrom2": 27.7, "formula": "Au8B48Mg16N48", "electron_barrier_eV": 2.25, "hole_barrier_eV": 3.53, "interface_energy_J_per_m2": 3.31, "k_mesh": [6, 4, 1], "largest_force_eV_per_angstrom": 0.169, "relaxation_settled": true, "thickest_mixed_layer_angstrom": 0.0, "contact_atoms": 24, "contact_atoms_over_3.6_angstrom_from_the_semiconductors": 18, "structure_from_the_learned_potential": {"lattice_angstrom": [[2.555, 3.613, 0.0], [-5.11, 3.613, 0.0], [1.263, 0.012, 38.205]], "species": ["Mg", "Au", "Mg", "Au", "Mg", "Mg", "N", "N", "N", "B", "B", "B", "N", "N", "N", "B", "B", "B", "N", "N", "N", "B", "B", "B", "N", "N", "B", "N", "B", "B", "N", "N", "B", "N", "B", "B", "N", "N", "N", "B", "B", "B", "N", "N", "N", "B", "B", "B", "N", "N", "N", "B", "B", "B", "N", "N", "N", "B", "B", "B", "N", "N", "N", "B", "B", "B", "N", "N", "N", "B", "B", "B", "B", "B", "N", "N", "B", "N", "B", "B", "N", "N", "B", "N", "B", "B", "B", "N", "N", "N", "B", "B", "B", "N", "N", "N", "B", "B", "B", "N", "N", "N", "Mg", "Mg", "Au", "Mg", "Au", "Mg", "Mg", "Au", "Mg", "Mg", "Au", "Mg", "Mg", "Au", "Mg", "Mg", "Au", "Mg"], "cartesian_positions_angstrom": [[-0.846, 1.544, -14.548], [-0.867, 4.288, -13.729], [-3.011, 5.742, -13.45], [0.142, 0.791, -12.187], [-2.692, 2.889, -12.049], [0.324, 3.403, -11.518], [-2.552, 2.581, -9.668], [0.013, 2.635, -9.584], [-2.554, 6.217, -9.585], [-1.268, 1.919, -9.373], [-1.286, 5.55, -9.352], [1.295, 1.929, -9.346], [-3.823, 4.452, -8.343], [-1.276, 4.452, -8.339], [1.289, 4.466, -8.33], [-2.551, 3.577, -8.314], [-5.102, 3.578, -8.308], [0.01, 3.592, -8.284], [-2.553, 2.684, -7.037], [0.008, 2.688, -7.022], [-2.549, 6.298, -7.026], [-1.276, 5.402, -6.983], [-1.27, 1.794, -6.981], [-3.824, 5.404, -6.979], [-1.274, 4.5, -5.749], [-1.272, 0.89, -5.746], [-2.554, 3.607, -5.73], [-3.833, 4.503, -5.747], [0.006, 3.605, -5.725], [0.003, -0.013, -5.728], [-2.555, 2.71, -4.475], [0.001, 2.709, -4.47], [-1.276, 5.421, -4.456], [-2.554, 6.322, -4.469], [-1.277, 1.81, -4.455], [1.28, 1.809, -4.452], [-1.278, 4.517, -3.194], [-3.832, 4.517, -3.194], [-1.278, 0.903, -3.194], [-2.555, 3.613, -3.194], [-5.11, 3.613, -3.194], [0.0, 3.613, -3.194], [-2.555, 2.71, -1.916], [-2.555, 6.323, -1.916], [0.0, 2.71, -1.916], [-1.278, 5.42, -1.916], [1.278, 1.807, -1.916], [-1.278, 1.807, -1.916], [-1.278, 4.517, -0.639], [-3.832, 4.517, -0.639], [-1.278, 0.903, -0.639], [-2.555, 3.613, -0.639], [0.0, 0.0, -0.639], [0.0, 3.613, -0.639], [-2.555, 2.71, 0.639], [-2.555, 6.323, 0.639], [0.0, 2.71, 0.639], [-1.278, 5.42, 0.639], [-3.832, 5.42, 0.639], [-1.278, 1.807, 0.639], [-1.278, 4.517, 1.916], [-3.832, 4.517, 1.916], [-1.278, 0.903, 1.916], [-2.555, 3.613, 1.916], [-5.11, 3.613, 1.916], [0.0, 3.613, 1.916], [-2.555, 2.71, 3.194], [-2.555, 6.323, 3.194], [0.0, 2.71, 3.194], [-1.278, 5.42, 3.194], [1.278, 1.807, 3.194], [-1.278, 1.807, 3.194], [-0.0, 0.004, 4.455], [0.008, 3.611, 4.455], [-1.278, 0.903, 4.465], [-1.274, 4.508, 4.47], [-2.555, 3.614, 4.457], [-3.83, 4.514, 4.473], [-1.276, 1.796, 5.725], [-1.272, 5.412, 5.726], [0.001, 2.697, 5.75], [-2.556, 6.309, 5.749], [1.276, 1.795, 5.733], [-2.552, 2.704, 5.751], [0.004, 3.597, 6.98], [-0.003, -0.006, 6.98], [-2.553, 3.606, 6.985], [-1.282, 0.882, 7.025], [-1.273, 4.492, 7.024], [-3.831, 4.492, 7.039], [-1.271, 5.403, 8.285], [-1.281, 1.777, 8.305], [-3.834, 5.392, 8.312], [-2.55, 2.665, 8.329], [-0.003, 2.642, 8.336], [-2.555, 6.265, 8.335], [0.013, 3.733, 9.338], [-0.009, 0.134, 9.352], [-2.55, 3.732, 9.372], [1.273, 4.416, 9.578], [-1.267, 4.447, 9.585], [-3.832, 4.402, 9.668], [-0.953, 5.222, 11.516], [-3.969, 4.703, 12.049], [-1.131, 2.608, 12.187], [0.825, 3.944, 13.449], [-2.146, 6.098, 13.729], [-2.123, 3.355, 14.547], [0.458, 1.507, 15.364], [0.333, 4.31, 16.053], [-1.889, 5.887, 16.467], [-1.445, 2.858, 17.542], [-3.651, 4.423, 17.993], [1.347, 3.597, 18.659], [-1.212, 5.405, 19.547], [-1.105, 2.622, 20.216], [-4.009, 4.669, 20.662], [0.657, 4.085, 21.738], [-2.234, 6.122, 22.15], [-2.109, 3.319, 22.84]]}, "structure_relaxed_in_r2scan": {"lattice_angstrom": [[2.555, 3.613, 0.0], [-5.11, 3.613, 0.0], [1.289, -0.019, 37.773]], "species": ["Mg", "Au", "Mg", "Au", "Mg", "Mg", "N", "N", "N", "B", "B", "B", "N", "N", "N", "B", "B", "B", "N", "N", "N", "B", "B", "B", "N", "N", "B", "N", "B", "B", "N", "N", "B", "N", "B", "B", "N", "N", "N", "B", "B", "B", "N", "N", "N", "B", "B", "B", "N", "N", "N", "B", "B", "B", "N", "N", "N", "B", "B", "B", "N", "N", "N", "B", "B", "B", "N", "N", "N", "B", "B", "B", "B", "B", "N", "N", "B", "N", "B", "B", "N", "N", "B", "N", "B", "B", "B", "N", "N", "N", "B", "B", "B", "N", "N", "N", "B", "B", "B", "N", "N", "N", "Mg", "Mg", "Au", "Mg", "Au", "Mg", "Mg", "Au", "Mg", "Mg", "Au", "Mg", "Mg", "Au", "Mg", "Mg", "Au", "Mg"], "cartesian_positions_angstrom": [[-0.9, 1.66, -14.266], [-0.978, 4.442, -13.535], [-3.11, 5.877, -13.118], [-0.012, 0.988, -11.775], [-2.817, 3.065, -11.816], [0.167, 3.67, -11.309], [-2.569, 2.655, -9.623], [0.014, 2.704, -9.509], [-2.555, 6.261, -9.547], [-1.25, 1.864, -9.576], [-1.289, 5.585, -9.365], [1.282, 1.964, -9.384], [-3.834, 4.497, -8.327], [-1.277, 4.496, -8.321], [1.286, 4.512, -8.318], [-2.556, 3.608, -8.351], [-5.119, 3.623, -8.328], [0.013, 3.625, -8.298], [-2.554, 2.705, -7.04], [0.005, 2.709, -7.01], [-2.556, 6.319, -7.013], [-1.28, 5.423, -7.004], [-1.271, 1.805, -7.031], [-3.831, 5.42, -7.002], [-1.277, 4.51, -5.745], [-1.277, 0.9, -5.746], [-2.553, 3.606, -5.756], [-3.83, 4.509, -5.743], [0.004, 3.607, -5.744], [-0.002, -0.003, -5.746], [-2.555, 2.709, -4.472], [-0.0, 2.71, -4.465], [-1.278, 5.42, -4.469], [-2.555, 6.324, -4.466], [-1.277, 1.806, -4.472], [1.278, 1.808, -4.467], [-1.278, 4.517, -3.194], [-3.832, 4.517, -3.194], [-1.278, 0.903, -3.194], [-2.555, 3.613, -3.194], [-5.11, 3.613, -3.194], [0.0, 3.613, -3.194], [-2.555, 2.71, -1.916], [-2.555, 6.323, -1.916], [0.0, 2.71, -1.916], [-1.278, 5.42, -1.916], [1.278, 1.807, -1.916], [-1.278, 1.807, -1.916], [-1.278, 4.517, -0.639], [-3.832, 4.517, -0.639], [-1.278, 0.903, -0.639], [-2.555, 3.613, -0.639], [0.0, 0.0, -0.639], [0.0, 3.613, -0.639], [-2.555, 2.71, 0.639], [-2.555, 6.323, 0.639], [0.0, 2.71, 0.639], [-1.278, 5.42, 0.639], [-3.832, 5.42, 0.639], [-1.278, 1.807, 0.639], [-1.278, 4.517, 1.916], [-3.832, 4.517, 1.916], [-1.278, 0.903, 1.916], [-2.555, 3.613, 1.916], [-5.11, 3.613, 1.916], [0.0, 3.613, 1.916], [-2.555, 2.71, 3.194], [-2.555, 6.323, 3.194], [0.0, 2.71, 3.194], [-1.278, 5.42, 3.194], [1.278, 1.807, 3.194], [-1.278, 1.807, 3.194], [-0.0, 0.001, 4.468], [0.002, 3.613, 4.467], [-1.277, 0.904, 4.467], [-1.276, 4.517, 4.466], [-2.553, 3.614, 4.471], [-3.832, 4.516, 4.472], [-1.28, 1.805, 5.746], [-1.274, 5.416, 5.744], [0.002, 2.703, 5.745], [-2.554, 6.319, 5.746], [1.28, 1.801, 5.755], [-2.554, 2.708, 5.747], [0.001, 3.616, 7.002], [-0.002, 0.006, 7.004], [-2.55, 3.612, 7.032], [-1.279, 0.902, 7.014], [-1.274, 4.516, 7.01], [-3.832, 4.514, 7.04], [-1.265, 5.433, 8.297], [-1.287, 1.817, 8.329], [-3.833, 5.416, 8.352], [-2.548, 2.706, 8.319], [-0.003, 2.69, 8.326], [-2.555, 6.304, 8.32], [0.005, 3.773, 9.377], [-0.009, 0.167, 9.364], [-2.528, 3.672, 9.577], [1.278, 4.453, 9.546], [-1.262, 4.511, 9.51], [-3.845, 4.464, 9.624], [-1.096, 5.471, 11.312], [-4.085, 4.866, 11.827], [-1.283, 2.797, 11.799], [0.733, 4.066, 13.138], [-2.242, 6.239, 13.548], [-2.167, 3.459, 14.29], [0.433, 1.593, 15.129], [0.334, 4.387, 15.812], [-1.893, 5.963, 16.249], [-1.452, 2.944, 17.316], [-3.666, 4.511, 17.758], [1.341, 3.684, 18.43], [-1.215, 5.489, 19.366], [-1.112, 2.7, 20.037], [-4.007, 4.747, 20.48], [0.662, 4.149, 21.543], [-2.221, 6.19, 21.985], [-2.12, 3.392, 22.667]]}}], "run_times": ["structure search with the learned potential PET-MAD (120 atoms): 705 s on 16 vCPUs (AMD EPYC).", "r²SCAN relaxation in our DFT code (120 atoms): 208 s on 16 vCPUs (AMD EPYC).", "r²SCAN single point in our DFT code (120 atoms): 250 s on 16 vCPUs (AMD EPYC)."]}